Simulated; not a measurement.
{"formula": "La7Pd17P12", "space_group": "C2/m", "property": "orbital make-up of the electronic states", "method": {"name": "r²SCAN, with Löwdin's projections of the states", "program": "our DFT code", "known_error": "In our tests on 61 crystals, our DFT code and VASP agreed within 0.05 eV on a centre and 1 point on a share nine times in ten, but another choice of orbitals often changes a share by 10 to 60% of itself, and typically moves a centre by 0.1 eV, or by 0.3 for an early metal's d and 0.7 for a metal's p."}, "notes": ["Our DFT code projects the states on free atoms' orbitals, made orthogonal by Löwdin's method, and our own script averages over energy, so counts and shares are approximate.", "A shell's centre is the mean energy of the middle 80% of its filled states, over all its element's atoms, and its marks are the means around their 10% and 90% points. Its count includes its share of the bonds, so a formally empty shell has one too.", "Energies are from the Fermi level, and states are counted down to −12 eV, or −17 for La 5d and P 3p. A shell may have gaps between its marks, so its centre is a mean and needn't be a level. Weight in a distant band can pull a mark far out, and the centre too.", "Densities of states are of both spins, and are converged to about 5%, except beside narrow peaks and in dips. Those at the Fermi level are averaged over about 0.1 eV, so beside a steep edge they take in its tail.", "The rest of the states lies in shells that aren't named, such as most elements' outer s, or in no orbital, as between the atoms. Most metals' empty p shells aren't projected on, so their neighbours' counts and shares take in part of that weight.", "The d shell of La is wide enough to take in part of the neighbours' states, so its weight in the filled states and at the Fermi level can be too high.", "The f shell of La is empty in the free atom, so its count is mixed in from other states, and its weight in the filled states and at the Fermi level depends much on the projection."], "structure": {"cell": {"a": 24.636, "b": 4.113, "c": 13.684, "beta": 112.16}, "sites": [["La", "2a", 0, 0, 0], ["La", "4i", 0.0824, 0, 0.7627], ["La", "4i", 0.1349, 0, 0.5004], ["La", "4i", 0.2663, 0, 0.8137], ["Pd", "2c", 0, 0, 0.5], ["Pd", "4i", 0.0484, 0, 0.2462], ["Pd", "4i", 0.1663, 0, 0.2769], ["Pd", "4i", 0.2019, 0, 0.9867], ["Pd", "4i", 0.2828, 0, 0.5701], ["Pd", "4i", 0.3392, 0, 0.3065], ["Pd", "4i", 0.3906, 0, 0.0418], ["Pd", "4i", 0.4059, 0, 0.8549], ["Pd", "4i", 0.4738, 0, 0.6253], ["P", "4i", 0.1353, 0, 0.0793], ["P", "4i", 0.2666, 0, 0.3817], ["P", "4i", 0.3118, 0, 0.118], ["P", "4i", 0.3873, 0, 0.6733], ["P", "4i", 0.4401, 0, 0.4262], ["P", "4i", 0.4897, 0, 0.1724]], "relaxed_in": "r²SCAN", "starting_structure": "a measured one from the Crystallography Open Database"}, "values": {"filled_shells": {"La 5d": {"electrons_per_atom": 2.1, "centre_eV": -3.04, "lower_mark_eV": null, "upper_mark_eV": -0.5}, "La 4f": {"electrons_per_atom": 0.2, "centre_eV": -2.28, "lower_mark_eV": -5.5, "upper_mark_eV": -0.3}, "Pd 4d": {"electrons_per_atom": 9.2, "centre_eV": -3.56, "lower_mark_eV": -5.6, "upper_mark_eV": -1.6}, "P 3p": {"electrons_per_atom": 3.6, "centre_eV": -4.02, "lower_mark_eV": -6.3, "upper_mark_eV": -0.8}}, "states_at_the_fermi_level_per_eV_per_atom": 0.47, "mean_states_per_eV_per_atom_in_ranges_from_the_fermi_level": {"−1.5 to 0 eV": 0.54, "−0.3 to 0 eV": 0.43, "0 to 0.3 eV": 0.38, "0 to 1.5 eV": 0.36}, "shares_at_the_fermi_level_percent": {"Pd 4d": 37, "P 3p": 31, "La 5d": 20, "La 4f": 3, "the rest": 9}, "states_at_the_fermi_level_per_eV_per_atom_of_its_element": {"La 5d": 0.49, "La 4f": 0.073, "Pd 4d": 0.37, "P 3p": 0.44}}, "ground_state": {"method": "r²SCAN", "program": "our DFT code", "energy_above_hull_meV_per_atom": 18, "magnetic_order": "none"}, "notes_on_the_results": {"notes": ["Part of La 5d lies far down, among the s bands, which pull its lower mark down to −8.4 eV, so that isn't given as a value.", "Within 1.5 eV of the Fermi level the density of states, per eV and atom and averaged over about 0.1 eV, is highest (0.67) at −0.55 eV. Within 1.5 eV of the Fermi level it is lowest (0.27) at +0.40 eV."]}, "run_times": {"this_property": ["Our DFT code, r²SCAN single point with density of states (36 atoms, 243 k-points, 1,536-point k-mesh for the density of states): 14 min on 16 vCPUs (AMD EPYC)."]}}